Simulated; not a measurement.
{"formula": "Fe2Sb3Te", "space_group": "Pm", "property": "relaxed structure and formation energy", "method": {"name": "r²SCAN", "program": "our DFT code", "known_error": "On magnetic metals in our tests, it missed measured formation enthalpies by 0.08 eV per atom and volumes by 2% on average. Its competing phases and elements may have used any of our builds. Put on one zero, their energies agreed within 0.13 meV per atom in nine of ten, but about one magnetic run in fifty ended in another state."}, "notes": ["A learned potential took the relaxation's first steps, and DFT finished it. No distortion of lower symmetry was looked for, except any that an order of spins or orbitals brings, so the crystal may be unstable against one.", "The values with spin–orbit coupling rest on a further run, with no atom moved and the spins started along c. All the others leave it out.", "The hull is built from a list of measured and predicted phases of these elements, in the same method. Most of those were relaxed by a learned potential and then loosely by DFT, which in a few left the potential's cell as it was.", "In our tests the cohesive energies of 22 transition metals missed by 0.4 eV per atom on average, and a compound carries its elements' errors in proportion.", "The states at the Fermi level are averaged over about 0.1 eV.", "A label such as Fe1 counts that element's sites, in the structure's order.", "Our list of phases has no other structure of this formula, so none was compared.", "r²SCAN can give a metal moments that are too large, or that the real one lacks, and can choose the wrong order.", "r²SCAN puts the magnetic metals Cr, Fe and Co too low in energy beside many of their compounds, so this crystal's energy above the hull may be too high."], "values": {"formation_energy_eV_per_atom": 0.031, "energy_above_hull_meV_per_atom": 76, "cohesive_energy_eV_per_atom": 3.17, "band_gap_eV": 0.0, "states_at_fermi_level_per_eV_per_atom": 0.29, "unenhanced_sommerfeld_coefficient_mJ_per_K2_per_mol_of_atoms": 0.68, "density_g_per_cm3": 7.94, "volume_Å3_per_atom": 21.09, "magnetic_order": "ferrimagnetic", "kind_of_order_is_decided_in_this_method": true, "net_moment_μB_per_formula_unit": 0.06, "formation_energy_with_spin_orbit_eV_per_atom": 0.035, "band_gap_with_spin_orbit_eV": 0.0, "states_at_fermi_level_with_spin_orbit_per_eV_per_atom": 0.3, "dimensions_of_bonding": 3, "is_polar": true, "nearest_neighbours_Å": {"Fe–Te": 2.55, "Fe–Sb": 2.56}, "neighbours": {"Fe1": "4 Sb (2 at 2.58 and 2 at 2.59 Å) and 2 Te at 2.58 Å", "Fe2": "1 Te at 2.55 Å and 5 Sb (1 at 2.56, 2 at 2.60 and 2 at 2.61 Å)", "Sb1": "3 Fe (1 at 2.58 and 2 at 2.60 Å) and 1 Sb at 2.87 Å", "Sb2": "3 Fe (1 at 2.58 and 2 at 2.61 Å) and 1 Sb at 2.87 Å", "Sb3": "3 Fe (1 at 2.56 and 2 at 2.59 Å) and 1 Te at 2.94 Å [1 more Te at 3.81 Å]", "Te": "3 Fe (1 at 2.55 and 2 at 2.58 Å) and 1 Sb at 2.94 Å"}, "shortest_distances_of_other_pairs_Å": {"Fe–Fe": 3.49}, "lowest_mixture_of_other_formulas": [{"formula": "Sb", "share_of_atoms": 0.5}, {"formula": "FeTe", "space_group": "Cmme", "share_of_atoms": 0.333, "formation_energy_eV_per_atom": -0.134, "structure_is_from": "the Materials Project"}, {"formula": "Fe", "share_of_atoms": 0.167}], "energy_above_that_mixture_meV_per_atom": 76}, "structure": {"cell": {"a": 5.578, "b": 3.491, "c": 6.497, "beta": 90.58}, "sites": [["Fe", "1a", 0, 0, 0], ["Fe", "1b", 0.4942, 0.5, 0.496], ["Sb", "1a", 0.1937, 0, 0.6414], ["Sb", "1a", 0.7994, 0, 0.3553], ["Sb", "1b", 0.704, 0.5, 0.8483], ["Te", "1b", 0.3011, 0.5, 0.1377]], "relaxed_in": "r²SCAN", "before_relaxation": {"source": "a calculated one from the Open Quantum Materials Database", "space_group": "Pm", "cell": {"a": 5.724, "b": 3.303, "c": 6.469, "beta": 90.66}, "sites": [["Fe", "1a", 0, 0, 0], ["Fe", "1b", 0.4932, 0.5, 0.4948], ["Sb", "1a", 0.1907, 0, 0.642], ["Sb", "1a", 0.801, 0, 0.353], ["Sb", "1b", 0.699, 0.5, 0.8438], ["Te", "1b", 0.3024, 0.5, 0.1391]]}}, "repeats": [{"of": "relaxation and ground state", "report": ["VASP relaxed Fe₂Sb₃Te again in r²SCAN, from our DFT code's structure but with its own starting spins, with VASP's own PAW files and energies of the elements. Our DFT code's values are in brackets.", "It has space group Pm, with a = 5.579 Å (5.578 Å), b = 3.493 Å (3.491 Å), c = 6.498 Å (6.497 Å), β = 90.62° (90.58°), and no atom shifted by more than 0.002 Å within the cell.", "Formation energy: 0.033 eV per atom (0.031).", "Volume: 21.10 Å³ per atom (21.09).", "Gap: 0.00 eV (0.00).", "Net moment: 0.07 μB per formula unit (0.06).", "Largest site moment: 1.74 μB (1.73).", "Magnetism: ferrimagnetic, with a net moment of 0.07 μB per formula unit (μ₀M = 0.006 T). Spins are parallel out to 3.49 Å, and opposed in all of the Fe1–Fe2 pairs at 4.56 Å and in all at 4.65 Å. The moments within atomic spheres, whose radii are about 0.4 of each atom's shortest bond and so grow with it, are Fe1 −1.64, Fe2 1.74 μB.", "This is the lowest state found from 19 collinear starts. On the structure relaxed from parallel spins, rougher runs with fewer k-points give the states these energies in meV per Fe, by the share of pairs that are opposed: this order (none of Fe1–Fe1 at 3.48 Å, all of Fe1–Fe2 at 4.55 Å, all at 4.62 Å and none of Fe1–Fe1 at 5.58 Å), −46; none of Fe1–Fe1 at 3.48 Å, none of Fe1–Fe2 at 4.55 Å, 2/3 at 4.62 Å and none of Fe1–Fe1 at 5.58 Å, −24; none of Fe1–Fe1 at 3.48 Å, all of Fe1–Fe2 at 4.55 Å, 1/3 at 4.62 Å and none of Fe1–Fe1 at 5.58 Å, −23; parallel (1.1 to 1.4 μB on Fe), 0; all of Fe1–Fe1 at 3.48 Å, half of Fe1–Fe2 at 4.55 Å, half at 4.62 Å and none of Fe1–Fe1 at 5.58 Å, +10.7. With each relaxed and with the full k-points, this state lies 51 meV per Fe below parallel spins. The list leaves out further states, from −22 up."], "run_times": {"this_calculation": ["The learned potential PET-OMat, finite-difference Hessian to precondition DFT's relaxation, 8 runs (6 atoms): 9 to 20 s each on 4 vCPUs (AMD EPYC), summing to 1.9 min."]}}], "notes_on_the_results": {"notes": ["The formation energy is relative to ferromagnetic bcc Fe, rhombohedral Sb and trigonal Te.", "The relaxed crystal is itself among the listed phases, one from OQMD.", "Its electrons could fill whole bands, but these overlap the next by at least 1.94 eV."]}, "run_times": {"relaxation_and_ground_state": ["The learned potential PET-OMat, first guess at the structure, which DFT may not use (6 atoms): 10 s on 4 vCPUs (AMD EPYC).", "Our DFT code, r²SCAN single point, 11 runs (6 atoms): from 14 s (80 k-points, spin-polarised) to 58 s (320 k-points, spin-polarised, light settings) on 4 vCPUs (AMD EPYC), summing to 6.5 min.", "Our DFT code, r²SCAN single point, 19 runs (spin-polarised): from 11 s (12 atoms, 168 k-points, light settings) to 41 s (6 atoms, 672 k-points) on 16 vCPUs (AMD EPYC), summing to 6.4 min.", "Our DFT code, r²SCAN relaxation, 7 runs (6 atoms, spin-polarised): from 23 s (320 k-points, 6 steps) to 70 s (672 k-points, 6 steps) on 16 vCPUs (AMD EPYC), summing to 4.7 min.", "Our DFT code, r²SCAN single point with band energies (6 atoms, 672 k-points, bands at 458 k-points, spin-polarised): 38 s on 16 vCPUs (AMD EPYC).", "Our DFT code, r²SCAN single point with density of states (6 atoms, 180 k-points, 1,440-point k-mesh for the density of states, spin-polarised): 18 s on 16 vCPUs (AMD EPYC).", "Our DFT code, r²SCAN+SOC single point with density of states (6 atoms, 180 k-points, 1,440-point k-mesh for the density of states): 70 s on 16 vCPUs (AMD EPYC).", "Together these used 4.0 vCPU-hours."]}}